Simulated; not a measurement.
{"formula": "NbGe2", "space_group": "P6_422", "property": "shifts of the vibrations at Γ with pressure", "method": {"name": "harmonic modes at Γ, from force constants by perturbation theory in r²SCAN, in cells with 2% less and more volume, with the shape and atoms relaxed", "program": "The DFT code, with our own scripts for the modes and their slopes", "known_error": "In our only test on a metal, Sb, the slope was nearly twice the measured one, while in 14 insulators without moments, half of 62 measured slopes, all under 10 cm⁻¹ per GPa, were met within 0.4."}, "notes": ["A Grüneisen parameter is −d ln ν/d ln V, and a slope is that times the frequency over the bulk modulus, both at zero pressure and 0 K.", "In our tests, two codes' Grüneisen parameters differed by up to 0.15 for lines above 170 cm⁻¹, and mostly by up to 0.4 for those from 90 to 150, and none under 90 was compared. For a line near 90 cm⁻¹ that pressure softens fast, they were −5.9 and −4.4.", "In our tests on 20 non-magnetic metals in r²SCAN, 1.5 times the k-points along each axis changed the highest line's Grüneisen parameter by 3% or less in 18, and by 10 and 14% in the other two.", "The k-points can move a metal's low modes far: in our tests a denser mesh raised one by half in one metal, and made a large imaginary one real in another."], "caution": "Some of these results are doubtful; see the notes after them.", "values": {"highest_mode_slope_cm-1_per_GPa": 2.8, "highest_mode_gruneisen_parameter": 1.65, "least_gruneisen_parameter_of_modes_from_50_cm-1": 0.7, "modes": [{"frequency_cm-1": 104, "symmetry": "B2", "allowed_in": "neither Raman nor infrared", "gruneisen_parameter": 0.7, "slope_cm-1_per_GPa": 0.5, "kinetic_energy_and_motion": "Ge 70%, Nb 30%"}, {"frequency_cm-1": 132, "symmetry": "E1", "allowed_in": "Raman and infrared", "gruneisen_parameter": 1.5, "slope_cm-1_per_GPa": 1.3, "kinetic_energy_and_motion": "Ge 85%"}, {"frequency_cm-1": 137, "symmetry": "E2", "allowed_in": "Raman", "gruneisen_parameter": 2.3, "slope_cm-1_per_GPa": 2.0, "kinetic_energy_and_motion": "Ge 77%, Nb 23%; stretches Ge–Ge and Nb–Ge"}, {"frequency_cm-1": 144, "symmetry": "A2", "allowed_in": "infrared", "gruneisen_parameter": 1.9, "slope_cm-1_per_GPa": 1.8, "kinetic_energy_and_motion": "Ge 84%, Nb 16%; stretches Ge–Ge and Nb–Ge"}, {"frequency_cm-1": 146, "symmetry": "E1", "allowed_in": "Raman and infrared", "gruneisen_parameter": 1.7, "slope_cm-1_per_GPa": 1.6, "kinetic_energy_and_motion": "Ge 75%, Nb 25%"}, {"frequency_cm-1": 156, "symmetry": "B1", "allowed_in": "neither Raman nor infrared", "gruneisen_parameter": 1.7, "slope_cm-1_per_GPa": 1.7, "kinetic_energy_and_motion": "Ge 95%"}, {"frequency_cm-1": 169, "symmetry": "B1", "allowed_in": "neither Raman nor infrared", "gruneisen_parameter": 1.9, "slope_cm-1_per_GPa": 2.1, "kinetic_energy_and_motion": "Ge 53%, Nb 47%"}, {"frequency_cm-1": 190, "symmetry": "B2", "allowed_in": "neither Raman nor infrared", "gruneisen_parameter": 2.33, "slope_cm-1_per_GPa": 2.9, "kinetic_energy_and_motion": "Nb 70%, Ge 30%; stretches Nb–Ge"}, {"frequency_cm-1": 193, "symmetry": "E2", "allowed_in": "Raman", "gruneisen_parameter": 1.87, "slope_cm-1_per_GPa": 2.4, "kinetic_energy_and_motion": "Ge 72%, Nb 28%; stretches Ge–Ge and Nb–Ge"}, {"frequency_cm-1": 199, "symmetry": "E1", "allowed_in": "Raman and infrared", "gruneisen_parameter": 2.05, "slope_cm-1_per_GPa": 2.7, "kinetic_energy_and_motion": "Nb 84%, Ge 16%; stretches Nb–Ge"}, {"frequency_cm-1": 205, "symmetry": "A1", "allowed_in": "Raman", "gruneisen_parameter": 1.93, "slope_cm-1_per_GPa": 2.6, "kinetic_energy_and_motion": "Ge 100%; stretches Ge–Ge"}, {"frequency_cm-1": 216, "symmetry": "E2", "allowed_in": "Raman", "gruneisen_parameter": 1.6, "slope_cm-1_per_GPa": 2.3, "kinetic_energy_and_motion": "Ge 83%, Nb 17%; stretches Ge–Ge"}, {"frequency_cm-1": 229, "symmetry": "E1", "allowed_in": "Raman and infrared", "gruneisen_parameter": 1.93, "slope_cm-1_per_GPa": 2.9, "kinetic_energy_and_motion": "Ge 63%, Nb 37%; stretches Nb–Ge"}, {"frequency_cm-1": 250, "symmetry": "B1", "allowed_in": "neither Raman nor infrared", "gruneisen_parameter": 1.9, "slope_cm-1_per_GPa": 3.1, "kinetic_energy_and_motion": "Ge 52%, Nb 48%; stretches Nb–Ge"}, {"frequency_cm-1": 252, "symmetry": "E2", "allowed_in": "Raman", "gruneisen_parameter": 1.7, "slope_cm-1_per_GPa": 2.8, "kinetic_energy_and_motion": "Ge 68%, Nb 32%; stretches Nb–Ge"}, {"frequency_cm-1": 260, "symmetry": "A2", "allowed_in": "infrared", "gruneisen_parameter": 1.65, "slope_cm-1_per_GPa": 2.8, "kinetic_energy_and_motion": "Ge 55%, Nb 45%; stretches Nb–Ge"}], "bulk_modulus_GPa": 153, "percent_change_of_axes_for_1_percent_of_volume": {"a": 0.38, "c": 0.25}}, "structure": {"cell": {"a": 4.979, "c": 6.776}, "sites": [["Nb", "3c", 0.5, 0, 0], ["Ge", "6i", 0.1633, 0.3266, 0]], "relaxed_in": "r²SCAN", "starting_structure": "a calculated one from the Alexandria database"}, "ground_state": {"method": "r²SCAN", "program": "dft", "energy_above_hull_meV_per_atom": 0, "magnetic_order": "none"}, "notes_on_the_results": {"notes": ["If it's really a metal, free electrons largely hide the infrared lines.", "A separate calculation of its harmonic spectrum, by frozen waves, found no imaginary mode at its own wavevectors."]}, "run_times": {"this_property": ["r²SCAN relaxation in a fixed cell, 5 runs (9 atoms, 800 k-points): from 8 s (1 step) to 18 s (3 steps) on 16 vCPUs, summing to 62 s.", "r²SCAN DFPT Γ-point phonons with their ground state, 3 runs (9 atoms, 800 k-points): 11 to 17 min each on 16 vCPUs (Intel Xeon), summing to 43 min.", "Together these used 12 vCPU-hours."]}}